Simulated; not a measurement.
{"formula": "Mg3P2", "space_group": "Ia-3", "property": "point defect", "of": {"defect": "N on P's site", "site": ["P", "8a", 0, 0, 0]}, "method": {"name": "r²SCAN supercell at one k-point, searched from several starting structures in PBEsol, corrected for its size, and set against HSE06's band edges", "program": "VASP 6.6.1, with our DFT code for the band edges and the permittivity, and pydefect 0.10.1 for the correction", "known_error": "This sort of defect wasn't checked systematically, but donors' levels deeper than 0.1 eV were 0.4 eV from measured ones on average, and anion vacancies' 0.6 eV, and localised holes were up to 0.8 eV too deep; formation energies were 0.5 eV off for Schottky and Frenkel pairs, nearly all in halides, and a like calculation of neutral oxygen vacancies was 0.8 eV off."}, "notes": ["Aligned by the mean electrostatic potential, HSE06's valence-band top lies 0.31 eV below r²SCAN's, and its conduction-band bottom 0.03 eV below r²SCAN's, whose gap is 1.97 eV with the supercell's settings. Unless it is said below, a deep level stays put while those edges move, so its depth changes by that edge's shift.", "N₂ is taken as no richer than at 1000 K and 1 bar, and all else is at 0 K.", "The remaining notes are on the crystal's structure and ground state.", "The gap in r²SCAN is typically 20 to 30% too narrow, by our tests."], "caution": "Some of these results are doubtful; see the notes after them.", "values": {"host_band_gap_eV": 2.24, "stable_charges": [1, 0], "transition_levels": [{"charges": "+1/0", "above_valence_band_eV": 0.06, "below_conduction_band_eV": 2.18}], "formation_energy_with_fermi_level_at_valence_band_top_eV": {"+2": 2.1, "+1": 1.14, "0": 1.2}, "formation_energy_with_fermi_level_in_mid_gap_eV": 1.2, "growth_for_these_energies": {"favours_the_defect": "most", "chemical_potentials_from_elements_at_0_K_eV": {"N": -1.46, "P": -1.11}, "in_equilibrium_with": ["solid Mg₃PN (structure by analogy)"]}, "unpaired_electrons": {"+1": 1, "0": 0}}, "structure": {"cell": {"a": 12.011}, "sites": [["Mg", "48e", 0.1038, 0.1362, 0.6299], ["P", "8a", 0, 0, 0], ["P", "24d", 0.2737, 0, 0.25]], "relaxed_in": "r²SCAN", "starting_structure": "a measured one from the Crystallography Open Database"}, "ground_state": {"method": "r²SCAN", "program": "our DFT code", "energy_above_hull_meV_per_atom": 0, "magnetic_order": "none"}, "notes_on_the_results": {"notes": ["Charges from +2 to −2 were calculated, in a supercell of 80 atoms whose images lie 12.0 Å apart. There, at one mean-value k-point, away from Γ, VASP relaxed 17 defect structures with PBEsol, and then, with r²SCAN, the best at each charge that the defect held. A relaxation stops, often at its first step in the second functional, once it is predicted to gain under 4 meV more in the first or 8 meV in the second, and that gain is counted. One that runs out of steps may have up to 50 meV left. The size correction (after Kumagai and Oba) uses a static permittivity of 11.0. Of two sites it is on the one that is lowest at a charge of 0, by 0.05 eV in PBEsol. Its other charges were started only there, and on another site its levels may differ.", "At the level (+1/0) the hole is localised on a pair of P that were 3.93 Å apart, though it is at the point of spreading. Its energy is taken from the orbital that it empties, in the distorted cell with that orbital filled, since r²SCAN would spread it out, and moves with the valence-band top from r²SCAN to HSE06. In our tests holes that spread this far over their neighbours came out 0.2 to 0.3 eV too deep in a cell of the usual size.", "At a charge of 0, it has 6 Mg at 2.29 Å, where P had 6 Mg at 2.58 Å. At a charge of +1 the defect has the localised hole. It is shared by two P, which close from 3.93 to 3.72 Å and hold 36% and 20% of its orbital.", "These further numbers aren't settled. The distortion that traps the hole costs 0.49 eV, so that its light would peak at 1.69 eV.", "At a charge of +1 the hole is no deeper than so loose a carrier can come out too deep, so it may not be localised at all. The level (+1/0) lies so near the valence-band top that the charge +1 may not be stable. An electron that might trap itself beside it wasn't sought. Only the nearest neighbours are listed, so longer bonds may be left out."]}, "run_times": {"this_property": ["Our DFT code, r²SCAN single point (40 atoms, 3×3×3 k-mesh): 14 s on 4 vCPUs (AMD EPYC).", "Our DFT code, HSE06 single point (40 atoms, 3×3×3 k-mesh): 93 s on 32 vCPUs (AMD EPYC).", "Our DFT code, r²SCAN single point with band energies (40 atoms, 3×3×3 k-mesh, bands at 4 k-points): 8 s on 16 vCPUs (AMD EPYC).", "Our DFT code, r²SCAN DFPT Γ-point phonons, permittivity and Born charges with their ground state (40 atoms, 3×3×3 k-mesh, further k-points of its own for the field's response): 2.4 min on 16 vCPUs (AMD EPYC).", "pydefect, finite-size charge corrections, 16 runs: 2 to 4 s each on 4 vCPUs (AMD EPYC), summing to 44 s.", "Its runs, timed or not, include those on the perfect crystal, and any on an element, but not those behind its hull of competing phases."]}}